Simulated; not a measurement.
{"pair": "Si–Y", "atomic_numbers": [14, 39], "series": ["Short-range repulsion between Si and another atom", "Short-range repulsion between Y and another atom"], "about": "The energy of two neutral atoms as they're pushed together, over that of the separate atoms in the same method. It sets how an ion scatters and slows in plasma etching, sputtering and implantation. Each value is that of the lowest electronic state found with the nuclei at rest. A real collision can be too fast to stay in that state, and can eject electrons, and in a solid the neighbours change the last few eV.", "method": "All-electron calculations in PySCF, spin-unrestricted, with scalar relativity (spin-free X2C), Gaussian nuclei, density fitting and no spin–orbit coupling. The basis is Dyall's uncontracted all-electron triple-zeta one, to which we added even-tempered diffuse functions, and d and f functions in its gaps. It has no counterpoise correction. Of the functionals, r²SCAN is the main one, and only ωB97M-V has a term for dispersion.", "search": "At each distance r²SCAN searched the spins and the numbers of filled σ, π, δ and φ orbitals, in the like double-zeta basis, with real orbitals and the symmetry C2v. It moved one electron at a time, tried the neighbouring distances' configurations and orbitals, and tried opposite spins on the two atoms. The other methods ranked up to twelve of its configurations within 2 eV of its lowest, in that basis. Its own lowest few and each of theirs were then run in the triple-zeta basis, where each method gives its lowest. They all start from r²SCAN's orbitals, so they can miss a state that it puts higher or lacks, as where Hartree–Fock would part the two spins further, or slide into another of the same symmetry. No solution's stability was tested, so one may be a saddle point, and too high. For each free atom, up to eight within 2 eV were run in every method. A d-block atom was also run from every high-spin filling of its s and d orbitals, and of their hybrids. Under about 100 eV, Hartree–Fock then made a like search of its own for the pair, and gives the lower of its two results. MP2 and CCSD(T) weren't run on that search's states.", "correlated_methods": "CCSD(T) is unrestricted MP2 in the triple-zeta basis, plus the difference between CCSD(T) and MP2 in the double-zeta one, without its highest empty orbitals. For the pair it's the lowest over the configurations that are lowest in r²SCAN, ωB97M-V or MP2. A run with an amplitude over 0.6 has broken down, and isn't counted, for the pair or for an atom. CCSD(T) also needs the same Hartree–Fock determinant in both bases. So under 100 eV it isn't given where a jump in the difference between their MP2 correlation energies suggests otherwise, as at about 0.2% of points. MP2 and CCSD(T) correlate the outer 33 of the 53 electrons, and are given only at distances where a gap still lies between those and the rest. In MP2 tests of four heavy pairs that freeze shallow shells, that raised the repulsion by up to 4% at 20 to 110 eV, and by up to 16% at a few eV.", "formulas": "ZBL, Kr–C and Molière aren't calculations of this pair. They're the general screened Coulomb formulas that simulators of sputtering and implantation use, with the last two on Firsov's screening length, as in SDTrimSP's manual (Mutzke et al., report IPP 2019-02).", "numerical_checks": "A sample of 89 pairs was searched again, about twice as widely. Atoms with open d shells are the hardest to search, and there is one such atom in 39 of those pairs, and two in 14. Of the sample's 1845 distances, the second search was over 0.05 eV lower at 5 (at worst by 0.08 eV, for Mg–La at 2.2 Å, or 4% of its energy of 2.11 eV), and the first at 4 (at worst by 0.12 eV, for Br–Zr at 2 Å, or 7.1% of its energy of -1.67 eV). At 24 test geometries of 12 pairs, a much finer grid, exact integrals on the same density, and dropping fewer nearly dependent functions each moved r²SCAN's repulsion by at most 0.004 eV, and at most 0.7%.", "lab_check": "This sort of pair hasn't been checked against measurements, which we have only for pairs of noble gases. Pairs of noble gases missed our check against 26 curves of 14 pairs, which were fitted to the scattering of fast beams between 1954 and 1974, and mostly come from one review (Leonas, Sov. Phys. Usp. 15, 266 (1973)). At the middles of those curves, from 0.4 to 78 eV, r²SCAN's closest approach is off by a mean 5.4% (the mark was 5%, the signed mean is +3.7% and the worst 13%), CCSD(T)'s by 5.4% and the ZBL formula's by 9.7%. In its changes between pairs, of a mean 0.61 Å, r²SCAN is off by 21% (the mark was a third), with the right sign in 219 of the 222 over 0.1 Å.", "doubts": ["Some of these results are doubtful; see the notes after them."], "free_atoms_in_r²SCAN": {"Si": {"spin": 2, "highest_filled_level_eV": -4.9}, "Y": {"spin": 1, "highest_filled_level_eV": -3.2}}, "energies_eV": [{"distance_Å": 0.2, "r²SCAN": 10172.7, "LDA": 10153.3, "PBE0": 10169.7, "ωB97M-V": 10174.4, "Hartree–Fock": 10189.0, "ZBL": 9951.7, "Kr–C": 9905.1, "Molière": 9607.0}, {"distance_Å": 0.25, "r²SCAN": 6261.6, "LDA": 6246.6, "PBE0": 6259.2, "ωB97M-V": 6263.1, "Hartree–Fock": 6273.7, "MP2": 6265.6, "CCSD(T)": 6267.4, "ZBL": 6158.9, "Kr–C": 6192.0, "Molière": 6126.9}, {"distance_Å": 0.3, "r²SCAN": 4077.5, "LDA": 4065.0, "PBE0": 4075.6, "ωB97M-V": 4078.9, "Hartree–Fock": 4087.3, "MP2": 4080.0, "CCSD(T)": 4081.6, "ZBL": 4032.7, "Kr–C": 4095.5, "Molière": 4172.0}, {"distance_Å": 0.35, "r²SCAN": 2802.2, "LDA": 2791.1, "PBE0": 2800.6, "ωB97M-V": 2803.5, "Hartree–Fock": 2811.4, "MP2": 2804.3, "CCSD(T)": 2805.8, "ZBL": 2753.3, "Kr–C": 2819.2, "Molière": 2974.1}, {"distance_Å": 0.4, "r²SCAN": 2016.6, "LDA": 2006.4, "PBE0": 2015.3, "ωB97M-V": 2017.9, "Hartree–Fock": 2026.4, "MP2": 2018.8, "CCSD(T)": 2020.4, "ZBL": 1942.2, "Kr–C": 2000.1, "Molière": 2190.9}, {"distance_Å": 0.45, "r²SCAN": 1490.9, "LDA": 1481.8, "PBE0": 1490.0, "ωB97M-V": 1492.1, "Hartree–Fock": 1501.4, "MP2": 1492.8, "CCSD(T)": 1494.6, "ZBL": 1406.7, "Kr–C": 1453.6, "Molière": 1653.0}, {"distance_Å": 0.5, "r²SCAN": 1101.6, "LDA": 1094.6, "PBE0": 1100.9, "ωB97M-V": 1102.8, "Hartree–Fock": 1108.6, "MP2": 1102.2, "CCSD(T)": 1103.6, "ZBL": 1041.1, "Kr–C": 1077.6, "Molière": 1269.6}, {"distance_Å": 0.6, "r²SCAN": 618.1, "LDA": 612.8, "PBE0": 617.6, "ωB97M-V": 618.7, "Hartree–Fock": 623.3, "MP2": 617.9, "CCSD(T)": 618.7, "ZBL": 600.3, "Kr–C": 621.5, "Molière": 777.9}, {"distance_Å": 0.7, "r²SCAN": 376.9, "LDA": 372.6, "PBE0": 376.7, "ωB97M-V": 377.5, "Hartree–Fock": 381.8, "MP2": 377.0, "CCSD(T)": 377.6, "ZBL": 364.5, "Kr–C": 377.0, "Molière": 493.3}, {"distance_Å": 0.8, "r²SCAN": 246.6, "LDA": 243.5, "PBE0": 246.7, "ωB97M-V": 247.6, "Hartree–Fock": 251.1, "MP2": 247.3, "CCSD(T)": 248.0, "ZBL": 230.1, "Kr–C": 237.7, "Molière": 320.1}, {"distance_Å": 0.9, "r²SCAN": 167.2, "LDA": 164.4, "PBE0": 167.2, "ωB97M-V": 168.1, "Hartree–Fock": 171.8, "MP2": 167.8, "CCSD(T)": 168.5, "ZBL": 149.6, "Kr–C": 154.4, "Molière": 211.3}, {"distance_Å": 1.0, "r²SCAN": 112.7, "LDA": 110.1, "PBE0": 112.7, "ωB97M-V": 113.3, "Hartree–Fock": 117.5, "MP2": 113.3, "CCSD(T)": 113.8, "ZBL": 99.66, "Kr–C": 102.6, "Molière": 141.3}, {"distance_Å": 1.1, "r²SCAN": 74.51, "LDA": 72.23, "PBE0": 74.47, "ωB97M-V": 74.99, "Hartree–Fock": 78.81, "MP2": 74.9, "CCSD(T)": 75.54, "ZBL": 67.74, "Kr–C": 69.45, "Molière": 95.42}, {"distance_Å": 1.2, "r²SCAN": 48.8, "LDA": 46.81, "PBE0": 48.8, "ωB97M-V": 49.22, "Hartree–Fock": 52.4, "MP2": 49.14, "CCSD(T)": 49.63, "ZBL": 46.87, "Kr–C": 47.66, "Molière": 64.99}, {"distance_Å": 1.3, "r²SCAN": 31.57, "LDA": 29.74, "PBE0": 31.5, "ωB97M-V": 31.83, "Hartree–Fock": 34.7, "MP2": 31.82, "CCSD(T)": 32.27, "ZBL": 32.94, "Kr–C": 33.08, "Molière": 44.58}, {"distance_Å": 1.4, "r²SCAN": 20.23, "LDA": 18.64, "PBE0": 20.19, "ωB97M-V": 20.49, "Hartree–Fock": 23.12, "MP2": 20.52, "CCSD(T)": 20.93, "ZBL": 23.5, "Kr–C": 23.16, "Molière": 30.76}, {"distance_Å": 1.5, "r²SCAN": 12.79, "LDA": 11.39, "PBE0": 12.8, "ωB97M-V": 13.07, "Hartree–Fock": 15.53, "MP2": 13.11, "CCSD(T)": 13.49, "ZBL": 16.98, "Kr–C": 16.33, "Molière": 21.33}, {"distance_Å": 1.6, "r²SCAN": 7.857, "LDA": 6.599, "PBE0": 7.9, "ωB97M-V": 8.161, "Hartree–Fock": 10.48, "MP2": 8.169, "CCSD(T)": 8.533, "ZBL": 12.43, "Kr–C": 11.59, "Molière": 14.86}, {"distance_Å": 1.8, "r²SCAN": 2.053, "LDA": 1.166, "PBE0": 2.212, "ωB97M-V": 2.503, "Hartree–Fock": 4.659, "MP2": 2.456, "CCSD(T)": 2.782, "ZBL": 6.878, "Kr–C": 5.915, "Molière": 7.294}, {"distance_Å": 2.0, "r²SCAN": -0.76, "LDA": -1.527, "PBE0": -0.579, "ωB97M-V": -0.196, "Hartree–Fock": 1.856, "MP2": -0.285, "CCSD(T)": -0.03, "ZBL": 3.957, "Kr–C": 3.064, "Molière": 3.625}, {"distance_Å": 2.2, "r²SCAN": -1.884, "LDA": -2.602, "PBE0": -1.694, "ωB97M-V": -1.255, "Hartree–Fock": 0.087, "MP2": -1.366, "CCSD(T)": -1.229, "ZBL": 2.35, "Kr–C": 1.605, "Molière": 1.819}], "closest_approach": {"about": "The turning point of a head-on collision with that energy in the centre-of-mass frame, by interpolating each method's energies.", "values": [{"energy_eV": 1, "distance_Å": {"r²SCAN": 1.858, "LDA": 1.809, "PBE0": 1.868, "ωB97M-V": 1.89, "Hartree–Fock": 2.063, "MP2": 1.885, "CCSD(T)": 1.907, "ZBL": 2.551, "Kr–C": 2.348, "Molière": 2.376}, "formulas'_errors_in_%_of_r²SCAN's_distance": {"ZBL": 37.3, "Kr–C": 26.4, "Molière": 27.9}, "of_the_methods_but_Hartree–Fock": {"spread_in_%_of_r²SCAN's_distance": 5.3, "against_ZBL": "all stop the atoms closer together"}}, {"energy_eV": 3, "distance_Å": {"r²SCAN": 1.756, "LDA": 1.715, "PBE0": 1.762, "ωB97M-V": 1.775, "Hartree–Fock": 1.911, "MP2": 1.773, "CCSD(T)": 1.789, "ZBL": 2.105, "Kr–C": 2.006, "Molière": 2.055}, "formulas'_errors_in_%_of_r²SCAN's_distance": {"ZBL": 19.9, "Kr–C": 14.3, "Molière": 17.0}, "of_the_methods_but_Hartree–Fock": {"spread_in_%_of_r²SCAN's_distance": 4.2, "against_ZBL": "all stop the atoms closer together"}}, {"energy_eV": 10, "distance_Å": {"r²SCAN": 1.552, "LDA": 1.525, "PBE0": 1.552, "ωB97M-V": 1.558, "Hartree–Fock": 1.612, "MP2": 1.558, "CCSD(T)": 1.566, "ZBL": 1.672, "Kr–C": 1.643, "Molière": 1.711}, "formulas'_errors_in_%_of_r²SCAN's_distance": {"ZBL": 7.7, "Kr–C": 5.9, "Molière": 10.2}, "of_the_methods_but_Hartree–Fock": {"spread_in_%_of_r²SCAN's_distance": 2.7, "against_ZBL": "all stop the atoms closer together"}}, {"energy_eV": 30, "distance_Å": {"r²SCAN": 1.312, "LDA": 1.298, "PBE0": 1.311, "ωB97M-V": 1.314, "Hartree–Fock": 1.336, "MP2": 1.313, "CCSD(T)": 1.317, "ZBL": 1.327, "Kr–C": 1.327, "Molière": 1.407}, "formulas'_errors_in_%_of_r²SCAN's_distance": {"ZBL": 1.2, "Kr–C": 1.2, "Molière": 7.3}, "of_the_methods_but_Hartree–Fock": {"spread_in_%_of_r²SCAN's_distance": 1.4, "against_ZBL": "all stop the atoms closer together"}}, {"energy_eV": 100, "distance_Å": {"r²SCAN": 1.029, "LDA": 1.023, "PBE0": 1.029, "ωB97M-V": 1.031, "Hartree–Fock": 1.041, "MP2": 1.031, "CCSD(T)": 1.032, "ZBL": 0.999, "Kr–C": 1.007, "Molière": 1.088}, "formulas'_errors_in_%_of_r²SCAN's_distance": {"ZBL": -2.9, "Kr–C": -2.2, "Molière": 5.7}, "of_the_methods_but_Hartree–Fock": {"spread_in_%_of_r²SCAN's_distance": 0.9, "against_ZBL": "all stop the atoms farther apart"}}, {"energy_eV": 300, "distance_Å": {"r²SCAN": 0.752, "LDA": 0.75, "PBE0": 0.752, "ωB97M-V": 0.753, "Hartree–Fock": 0.756, "MP2": 0.753, "CCSD(T)": 0.753, "ZBL": 0.741, "Kr–C": 0.749, "Molière": 0.815}, "formulas'_errors_in_%_of_r²SCAN's_distance": {"ZBL": -1.4, "Kr–C": -0.5, "Molière": 8.4}, "of_the_methods_but_Hartree–Fock": {"spread_in_%_of_r²SCAN's_distance": 0.5, "against_ZBL": "all stop the atoms farther apart"}}, {"energy_eV": 1000, "distance_Å": {"r²SCAN": 0.516, "LDA": 0.515, "PBE0": 0.516, "ωB97M-V": 0.516, "Hartree–Fock": 0.517, "MP2": 0.516, "CCSD(T)": 0.516, "ZBL": 0.507, "Kr–C": 0.513, "Molière": 0.548}, "formulas'_errors_in_%_of_r²SCAN's_distance": {"ZBL": -1.8, "Kr–C": -0.6, "Molière": 6.1}, "of_the_methods_but_Hartree–Fock": {"spread_in_%_of_r²SCAN's_distance": 0.3, "against_ZBL": "all stop the atoms farther apart"}}, {"energy_eV": 3000, "distance_Å": {"r²SCAN": 0.3404, "LDA": 0.3399, "PBE0": 0.3403, "ωB97M-V": 0.3405, "Hartree–Fock": 0.3408, "MP2": 0.3405, "CCSD(T)": 0.3406, "ZBL": 0.3383, "Kr–C": 0.3414, "Molière": 0.3486}, "formulas'_errors_in_%_of_r²SCAN's_distance": {"ZBL": -0.6, "Kr–C": 0.3, "Molière": 2.4}, "of_the_methods_but_Hartree–Fock": {"spread_in_%_of_r²SCAN's_distance": 0.2, "against_ZBL": "all stop the atoms farther apart"}}]}, "momentum_transfer_cross_section": {"about": "The classical scattering integral of 1 − cos θ over the impact area, at that energy in the centre-of-mass frame, by our own quadrature. A calculated curve counts only where it's positive, so the pair's attraction is left out. The nuclear stopping is the energy that the moving atom loses to one at rest, integrated over the impact area, and so is that area times half its loss in a head-on collision. It's for the elements' mean masses, and leaves out electronic stopping.", "values": [{"energy_eV": 100, "area_Å²": {"r²SCAN": 3.93, "LDA": 3.88, "PBE0": 3.93, "ωB97M-V": 3.94, "Hartree–Fock": 4.01, "MP2": 3.94, "CCSD(T)": 3.95, "ZBL": 3.74, "Kr–C": 3.8, "Molière": 4.38}, "formulas'_errors_in_%_of_r²SCAN's_area": {"ZBL": -4.8, "Kr–C": -3.4, "Molière": 11.4}, "nuclear_stopping": {"Si on Y": {"energy_in_the_laboratory_eV": 132, "eV_Å²": {"r²SCAN": 189.0, "ZBL": 180.0}}, "Y on Si": {"energy_in_the_laboratory_eV": 417, "eV_Å²": {"r²SCAN": 597.0, "ZBL": 569.0}}}}, {"energy_eV": 300, "area_Å²": {"r²SCAN": 2.27, "LDA": 2.25, "PBE0": 2.27, "ωB97M-V": 2.27, "Hartree–Fock": 2.3, "MP2": 2.27, "CCSD(T)": 2.28, "ZBL": 2.13, "Kr–C": 2.17, "Molière": 2.57}, "formulas'_errors_in_%_of_r²SCAN's_area": {"ZBL": -6.0, "Kr–C": -4.1, "Molière": 13.5}, "nuclear_stopping": {"Si on Y": {"energy_in_the_laboratory_eV": 395, "eV_Å²": {"r²SCAN": 327.0, "ZBL": 307.0}}, "Y on Si": {"energy_in_the_laboratory_eV": 1250, "eV_Å²": {"r²SCAN": 1030.0, "ZBL": 972.0}}}}, {"energy_eV": 1000, "area_Å²": {"r²SCAN": 1.07, "LDA": 1.07, "PBE0": 1.07, "ωB97M-V": 1.08, "Hartree–Fock": 1.08, "MP2": 1.07, "CCSD(T)": 1.08, "ZBL": 1.04, "Kr–C": 1.07, "Molière": 1.25}, "formulas'_errors_in_%_of_r²SCAN's_area": {"ZBL": -2.8, "Kr–C": -0.6, "Molière": 16.3}, "nuclear_stopping": {"Si on Y": {"energy_in_the_laboratory_eV": 1316, "eV_Å²": {"r²SCAN": 516.0, "ZBL": 501.0}}, "Y on Si": {"energy_in_the_laboratory_eV": 4166, "eV_Å²": {"r²SCAN": 1630.0, "ZBL": 1590.0}}}}, {"energy_eV": 3000, "area_Å²": {"r²SCAN": 0.505, "LDA": 0.503, "PBE0": 0.505, "ωB97M-V": 0.506, "Hartree–Fock": 0.507, "MP2": 0.506, "CCSD(T)": 0.506, "ZBL": 0.491, "Kr–C": 0.502, "Molière": 0.549}, "formulas'_errors_in_%_of_r²SCAN's_area": {"ZBL": -2.9, "Kr–C": -0.7, "Molière": 8.7}, "nuclear_stopping": {"Si on Y": {"energy_in_the_laboratory_eV": 3948, "eV_Å²": {"r²SCAN": 728.0, "ZBL": 707.0}}, "Y on Si": {"energy_in_the_laboratory_eV": 12497, "eV_Å²": {"r²SCAN": 2300.0, "ZBL": 2240.0}}}}]}, "electronic_states": {"about": "In r²SCAN. The screening is the energy as a share of the bare nuclei's repulsion. The spin is the excess of electrons with one spin over those with the other, or 2S. Where S² is well over S(S + 1), the determinant mixes several spin states, and its spin needn't be the true ground state's. Other methods' spins are given where their lowest configuration's differs. A dipole is positive if the second atom's end is. The next configuration's energy is over the lowest's, and is given only where one that was run lies within 1 eV. It has to differ in its numbers of σ, π, δ or φ electrons, or of doubly filled orbitals.", "values": [{"distance_Å": 0.2, "screening": 0.259, "electrons": "22 σ, 23 π, 8 δ", "spin": 1, "S²": 0.76, "highest_filled_level_eV": -1.47, "dipole_D": 0.24, "spin_in_other_methods": {"Hartree–Fock": 3}, "starts_tried": 11}, {"distance_Å": 0.25, "screening": 0.199, "electrons": "22 σ, 23 π, 8 δ", "spin": 1, "S²": 0.75, "highest_filled_level_eV": -5.68, "dipole_D": 0.27, "starts_tried": 8}, {"distance_Å": 0.3, "screening": 0.156, "electrons": "22 σ, 23 π, 8 δ", "spin": 1, "S²": 0.75, "highest_filled_level_eV": -4.8, "dipole_D": 0.29, "starts_tried": 7}, {"distance_Å": 0.35, "screening": 0.125, "electrons": "22 σ, 23 π, 8 δ", "spin": 1, "S²": 0.75, "highest_filled_level_eV": -3.94, "dipole_D": 0.82, "starts_tried": 8}, {"distance_Å": 0.4, "screening": 0.103, "electrons": "22 σ, 23 π, 8 δ", "spin": 1, "S²": 0.75, "highest_filled_level_eV": -3.31, "dipole_D": 1.49, "starts_tried": 10}, {"distance_Å": 0.45, "screening": 0.0853, "electrons": "22 σ, 23 π, 8 δ", "spin": 1, "S²": 0.75, "highest_filled_level_eV": -2.69, "dipole_D": 1.87, "starts_tried": 12}, {"distance_Å": 0.5, "screening": 0.0701, "electrons": "23 σ, 22 π, 8 δ", "spin": 3, "S²": 3.76, "highest_filled_level_eV": -4.18, "dipole_D": 2.86, "starts_tried": 13}, {"distance_Å": 0.6, "screening": 0.0472, "electrons": "24 σ, 21 π, 8 δ", "spin": 1, "S²": 0.76, "highest_filled_level_eV": -3.6, "dipole_D": 4.64, "next_configuration_eV": 0.57, "starts_tried": 16}, {"distance_Å": 0.7, "screening": 0.0336, "electrons": "24 σ, 21 π, 8 δ", "spin": 1, "S²": 0.76, "highest_filled_level_eV": -3.6, "dipole_D": 4.76, "next_configuration_eV": 0.5, "starts_tried": 15}, {"distance_Å": 0.8, "screening": 0.0251, "electrons": "24 σ, 22 π, 7 δ", "spin": 3, "S²": 3.77, "highest_filled_level_eV": -4.11, "dipole_D": 4.55, "next_configuration_eV": 0.9, "starts_tried": 18}, {"distance_Å": 0.9, "screening": 0.0191, "electrons": "24 σ, 23 π, 6 δ", "spin": 3, "S²": 3.78, "highest_filled_level_eV": -3.16, "dipole_D": 3.82, "next_configuration_eV": 0.17, "starts_tried": 24}, {"distance_Å": 1.0, "screening": 0.0143, "electrons": "24 σ, 24 π, 5 δ", "spin": 1, "S²": 0.76, "highest_filled_level_eV": -3.79, "dipole_D": 3.44, "spin_in_other_methods": {"Hartree–Fock": 3}, "next_configuration_eV": 0.31, "starts_tried": 18}, {"distance_Å": 1.1, "screening": 0.0104, "electrons": "24 σ, 24 π, 5 δ", "spin": 1, "S²": 0.76, "highest_filled_level_eV": -2.93, "dipole_D": 3.48, "next_configuration_eV": 0.84, "starts_tried": 16}, {"distance_Å": 1.2, "screening": 0.00745, "electrons": "24 σ, 24 π, 5 δ", "spin": 1, "S²": 0.76, "highest_filled_level_eV": -2.44, "dipole_D": 3.74, "next_configuration_eV": 0.15, "starts_tried": 17}, {"distance_Å": 1.3, "screening": 0.00522, "electrons": "25 σ, 24 π, 4 δ", "spin": 1, "S²": 0.76, "highest_filled_level_eV": -3.23, "dipole_D": 1.82, "next_configuration_eV": 0.31, "starts_tried": 17}, {"distance_Å": 1.4, "screening": 0.0036, "electrons": "25 σ, 24 π, 4 δ", "spin": 1, "S²": 0.76, "highest_filled_level_eV": -3.31, "dipole_D": 2.04, "next_configuration_eV": 0.64, "starts_tried": 14}, {"distance_Å": 1.5, "screening": 0.00244, "electrons": "25 σ, 24 π, 4 δ", "spin": 1, "S²": 0.75, "highest_filled_level_eV": -3.39, "dipole_D": 2.03, "next_configuration_eV": 0.88, "starts_tried": 14}, {"distance_Å": 1.6, "screening": 0.0016, "electrons": "25 σ, 24 π, 4 δ", "spin": 1, "S²": 0.76, "highest_filled_level_eV": -3.48, "dipole_D": 1.6, "starts_tried": 14}, {"distance_Å": 1.8, "screening": 0.00047, "electrons": "25 σ, 24 π, 4 δ", "spin": 1, "S²": 0.76, "highest_filled_level_eV": -3.54, "dipole_D": 2.5, "starts_tried": 14}, {"distance_Å": 2.0, "screening": -0.000193, "electrons": "25 σ, 24 π, 4 δ", "spin": 1, "S²": 0.77, "highest_filled_level_eV": -3.93, "dipole_D": 4.41, "next_configuration_eV": 0.68, "starts_tried": 16}, {"distance_Å": 2.2, "screening": -0.000527, "electrons": "25 σ, 24 π, 4 δ", "spin": 1, "S²": 0.78, "highest_filled_level_eV": -3.67, "dipole_D": 5.59, "next_configuration_eV": 0.2, "starts_tried": 21}]}, "convergence_with_the_basis": [{"distance_Å": 0.35, "r²SCAN_eV": {"double_zeta": 2824.1, "triple_zeta": 2802.2, "quadruple_zeta": 2799.7}, "triple_over_quadruple_in_%": 0.1}, {"distance_Å": 0.8, "r²SCAN_eV": {"double_zeta": 248.1, "triple_zeta": 246.6, "quadruple_zeta": 246.2}, "triple_over_quadruple_in_%": 0.2}, {"distance_Å": 1.3, "r²SCAN_eV": {"double_zeta": 31.75, "triple_zeta": 31.57, "quadruple_zeta": 31.53}, "triple_over_quadruple_in_%": 0.1}, {"distance_Å": 1.8, "r²SCAN_eV": {"double_zeta": 2.106, "triple_zeta": 2.053, "quadruple_zeta": 2.047}, "triple_over_quadruple_in_%": 0.3}], "against_VASP": {"about": "How close VASP's PAW files can come. These are other runs than those above: r²SCAN without spin and with Fermi smearing of 0.3 eV, for the pair and its atoms, so that both codes treat spin and occupations alike. The values are free energies. VASP had its PBE-made files, a cubic box of 11 Å and the stated cutoff. Its error is against PySCF with all electrons, and includes those of its frozen cores, its overlapping spheres, its cutoff and its box, and that of PySCF's basis. The box's reached 3.5% in tests with Cs, at 3 eV. VASP's error is given as a percentage only where the all-electron repulsion is over 3 eV. A null is a run that didn't converge or finish, as VASP's may not where its spheres overlap far.", "values": [{"distance_Å": 0.8, "all_electrons_eV": 247.0, "VASP_eV": {"Si and Y_sv at 400 eV": 143.2, "Si_sv_GW and Y_sv_GW at 900 eV": 275.7}, "error_in_%": {"Si and Y_sv at 400 eV": -42.0, "Si_sv_GW and Y_sv_GW at 900 eV": 11.7}}, {"distance_Å": 0.9, "all_electrons_eV": 167.5, "VASP_eV": {"Si and Y_sv at 400 eV": 100.4, "Si_sv_GW and Y_sv_GW at 900 eV": 177.2}, "error_in_%": {"Si and Y_sv at 400 eV": -40.1, "Si_sv_GW and Y_sv_GW at 900 eV": 5.8}}, {"distance_Å": 1.0, "all_electrons_eV": 112.6, "VASP_eV": {"Si and Y_sv at 400 eV": 71.69, "Si_sv_GW and Y_sv_GW at 900 eV": 115.5}, "error_in_%": {"Si and Y_sv at 400 eV": -36.3, "Si_sv_GW and Y_sv_GW at 900 eV": 2.6}}, {"distance_Å": 1.1, "all_electrons_eV": 74.32, "VASP_eV": {"Si and Y_sv at 400 eV": 51.38, "Si_sv_GW and Y_sv_GW at 900 eV": 75.39}, "error_in_%": {"Si and Y_sv at 400 eV": -30.9, "Si_sv_GW and Y_sv_GW at 900 eV": 1.4}}, {"distance_Å": 1.2, "all_electrons_eV": 48.43, "VASP_eV": {"Si and Y_sv at 400 eV": 36.45, "Si_sv_GW and Y_sv_GW at 900 eV": 48.92}, "error_in_%": {"Si and Y_sv at 400 eV": -24.7, "Si_sv_GW and Y_sv_GW at 900 eV": 1.0}}, {"distance_Å": 1.3, "all_electrons_eV": 31.28, "VASP_eV": {"Si and Y_sv at 400 eV": 25.45, "Si_sv_GW and Y_sv_GW at 900 eV": 31.49}, "error_in_%": {"Si and Y_sv at 400 eV": -18.6, "Si_sv_GW and Y_sv_GW at 900 eV": 0.7}}, {"distance_Å": 1.4, "all_electrons_eV": 20.02, "VASP_eV": {"Si and Y_sv at 400 eV": 17.39, "Si_sv_GW and Y_sv_GW at 900 eV": 20.11}, "error_in_%": {"Si and Y_sv at 400 eV": -13.1, "Si_sv_GW and Y_sv_GW at 900 eV": 0.4}}, {"distance_Å": 1.5, "all_electrons_eV": 12.61, "VASP_eV": {"Si and Y_sv at 400 eV": 11.54, "Si_sv_GW and Y_sv_GW at 900 eV": 12.64}, "error_in_%": {"Si and Y_sv at 400 eV": -8.4, "Si_sv_GW and Y_sv_GW at 900 eV": 0.3}}, {"distance_Å": 1.6, "all_electrons_eV": 7.662, "VASP_eV": {"Si and Y_sv at 400 eV": 7.297, "Si_sv_GW and Y_sv_GW at 900 eV": 7.676}, "error_in_%": {"Si and Y_sv at 400 eV": -4.8, "Si_sv_GW and Y_sv_GW at 900 eV": 0.2}}, {"distance_Å": 1.8, "all_electrons_eV": 1.921, "VASP_eV": {"Si and Y_sv at 400 eV": 1.927, "Si_sv_GW and Y_sv_GW at 900 eV": 1.926}}, {"distance_Å": 2.0, "all_electrons_eV": -0.896, "VASP_eV": {"Si and Y_sv at 400 eV": -0.862, "Si_sv_GW and Y_sv_GW at 900 eV": -0.883}}]}, "notes_on_the_results": {"doubts": ["At 1.5, 1.6 Å a coupled-cluster amplitude is over 0.25, so one determinant describes the pair poorly, and MP2 and CCSD(T) are less sure there."]}, "run_times": ["a free atom's levels in PySCF, in r²SCAN and then Hartree–Fock, to choose its frozen core, 2 runs (1 atoms): 2 to 4 s each on 16 vCPUs (AMD EPYC).", "all-electron runs of a free atom in PySCF: a search of its configurations in r²SCAN, and then LDA, PBE0, ωB97M-V, Hartree–Fock, MP2 and CCSD(T), 2 runs (1 atoms): 12 to 235 s each on 16 vCPUs (AMD EPYC).", "all-electron runs of the pair at each distance in PySCF: a search of its configurations in r²SCAN, and then LDA, PBE0, ωB97M-V, Hartree–Fock, MP2 and CCSD(T) (2 atoms): 2,358 s on 32 vCPUs (AMD EPYC).", "a search of the pair's configurations, in all-electron Hartree–Fock in PySCF (2 atoms): 1,035 s on 16 vCPUs (AMD EPYC).", "all-electron runs of a free atom in PySCF, from each high-spin filling of its s and d orbitals: r²SCAN, LDA, PBE0, ωB97M-V, Hartree–Fock, MP2 and CCSD(T) (1 atoms): 171 s on 16 vCPUs (AMD EPYC).", "all-electron r²SCAN single points without spin in PySCF, of the pair and its atoms (2 atoms): 63 s on 16 vCPUs (AMD EPYC)."]}